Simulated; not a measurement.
{"formula": "Co3RhS6", "space_group": "R-3", "property": "orbital make-up of the electronic states", "method": {"name": "r²SCAN, with Löwdin's projections of the states", "program": "our DFT code", "known_error": "In our tests on 61 crystals, our DFT code and VASP agreed within 0.05 eV on a centre and 1 point on a share nine times in ten, but another choice of orbitals often changes a share by 10 to 60% of itself, and typically moves a centre by 0.1 eV, or by 0.3 for an early metal's d and 0.7 for a metal's p."}, "notes": ["Our DFT code projects the states on free atoms' orbitals, made orthogonal by Löwdin's method, and our own script averages over energy, so counts and shares are approximate.", "A shell's centre is the mean energy of the middle 80% of its filled states, over all its element's atoms, and its marks are the means around their 10% and 90% points. Its count includes its share of the bonds, so a formally empty shell has one too.", "Energies are from the valence-band top, and states are counted down to −12 eV, or −17 for S 3p. A shell may have gaps between its marks, so its centre is a mean and needn't be a level. Weight in a distant band can pull a mark far out, and the centre too.", "The shares of the highest filled and the lowest empty state are means over any states that are degenerate with them. Those within 0.3 eV can differ, since a flatter band nearby can outweigh that state.", "The rest of the states lies in shells that aren't named, such as most elements' outer s, or in no orbital, as between the atoms. Most metals' empty p shells aren't projected on, so their neighbours' counts and shares take in part of that weight."], "caution": "The crystal's structure or ground state is in some doubt; see the notes after the results.", "structure": {"cell": {"a": 5.766, "c": 16.179}, "sites": [["Co", "3a", 0, 0, 0], ["Co", "6c", 0, 0, 0.3212], ["Rh", "3b", 0, 0, 0.5], ["S", "18f", 0.0086, 0.3207, 0.5947]], "relaxed_in": "r²SCAN", "starting_structure": "a calculated one from the Alexandria database"}, "values": {"filled_shells": {"Co 3d": {"electrons_per_atom": 7.7, "centre_eV": -1.84, "lower_mark_eV": -4.4, "upper_mark_eV": -0.6}, "Rh 4d": {"electrons_per_atom": 7.9, "centre_eV": -2.91, "lower_mark_eV": -5.8, "upper_mark_eV": -0.6}, "S 3p": {"electrons_per_atom": 4.5, "centre_eV": -3.96, "lower_mark_eV": -6.4, "upper_mark_eV": -0.8}}, "shares_within_0.3_eV_of_the_valence_band_top_percent": {"S 3p": 41, "Co 3d": 35, "Rh 4d": 21, "the rest": 3}, "shares_within_0.3_eV_of_the_conduction_band_bottom_percent": {"Co 3d": 40, "S 3p": 33, "Rh 4d": 20, "the rest": 7}, "shares_of_the_highest_filled_state_percent": {"S 3p": 67, "Co 3d": 25, "Rh 4d": 6, "the rest": 2}, "shares_of_the_lowest_empty_state_percent": {"Co 3d": 48, "Rh 4d": 23, "S 3p": 21, "the rest": 7}}, "ground_state": {"method": "r²SCAN", "program": "our DFT code", "energy_above_hull_meV_per_atom": 58, "magnetic_order": "none"}, "notes_on_the_results": {"notes": ["The remaining notes are on the crystal's structure and ground state.", "In r²SCAN, a gap as narrow as this crystal's is often half the real one, or less."]}, "run_times": {"this_property": ["Our DFT code, r²SCAN single point with density of states (10 atoms, 8×8×8 k-mesh, 12×12×12 k-mesh for the density of states): 27 s on 16 vCPUs (AMD EPYC)."]}}